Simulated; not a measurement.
{"formula": "Cs2PbF4", "space_group": "I4/mmm", "property": "refractive index and optical absorption", "method": {"name": "r²SCAN with spin–orbit coupling, by independent particles, with the shift that would give HSE06's gap without the coupling, and without excitons, local fields or phonons", "program": "dft", "known_error": "In our tests it missed 15 measured gaps of compounds of Tl, Pb or Bi by 0.4 eV on average, mostly too low, and eight refractive indices were 4% too high."}, "notes": ["Each transition is smeared by 0.1 eV, which limits how well an onset is placed.", "In our tests on five halides of Tl or Pb, HSE06's gap with the coupling was 0.4 to 1.0 eV narrower than the measured one.", "The remaining notes are on the crystal's structure and ground state.", "Without spin–orbit coupling, the gap in r²SCAN of a halide of Tl or Pb is typically about 10% too narrow.", "With spin–orbit coupling a gap in r²SCAN is usually too narrow, so it needn't be nearer the real one than the gap without."], "structure": {"cell": {"a": 4.818, "c": 14.928}, "sites": [["Cs", "4e", 0, 0, 0.3535], ["Pb", "2a", 0, 0, 0], ["F", "4c", 0, 0.5, 0], ["F", "4e", 0, 0, 0.1627]], "relaxed_in": "r²SCAN", "starting_structure": "a calculated one, made by putting other elements into a structure from the Materials Project or the Crystallography Open Database and relaxing it with the learned potential PET-OMat"}, "values": {"refractive_index_at_long_wavelengths": 1.64, "electronic_permittivity": 2.68, "refractive_index_at_589_nm": 1.67, "refractive_index_at_589_nm_by_polarisation": {"across c": 1.68, "along c": 1.66}, "birefringence_at_long_wavelengths": 0.012, "birefringence_at_589_nm": 0.021, "abbe_number": 25, "onset_of_direct_absorption_at_1_per_μm_eV": 3.74, "onset_above_band_gap_eV": 0.0, "onset_of_direct_absorption_at_10_per_μm_eV": 5.0, "direct_absorption_at_589_nm_per_μm": 0, "efficiency_of_an_ideal_solar_cell_0.5_μm_thick_by_direct_absorption_percent": 0.4}, "ground_state": {"method": "r²SCAN", "program": "dft", "energy_above_hull_meV_per_atom": 12, "magnetic_order": "none"}, "notes_on_the_results": {"notes": ["Every transition is moved up by 0.70 eV, which without the coupling would make the least direct gap 4.53 eV, as in HSE06. The coupling narrows r²SCAN's least direct gap by 0.79 eV, to 3.04 eV, which the shift makes 3.74 eV. It narrows r²SCAN's band gap by 0.79 eV, and the same change turns the 4.53 eV in HSE06 into 3.74 eV.", "Some polarisation reaches 1 per μm at 3.74 eV, and at 3.88 eV all of them do, a spread of 0.14 eV. By axis, it is first reached at 3.74 eV across c and 3.88 eV along c.", "Up to 11 eV, the mean ε₂, smoothed by 0.1 eV, has 5 peaks, of which the lowest in energy and the most prominent are 1.7 at 5.5 eV, 1.5 at 6.7 eV, 1.7 at 7.7 eV and 1.6 at 8.7 eV.", "Without the coupling, by the same functional and shift, absorption would reach 1 per μm at 4.53 eV, which is at its band gap of 4.53 eV; the spread between polarisations would be 0.61 eV; the index at 589 nm would be 1.65; the Abbe number would be 32.6; a film's efficiency would be 0.0%."]}, "run_times": {"this_property": ["r²SCAN single point (7 atoms, 75 k-points): 8 s on 4 vCPUs (Intel Xeon).", "HSE06 single point with band energies (7 atoms, 32 k-points, bands at 2 k-points): 27 s on 16 vCPUs (Intel Xeon).", "r²SCAN+SOC single point with band energies (7 atoms, 75 k-points, with a search for the band edges over many further k-points): 12 s on 16 vCPUs (Intel Xeon).", "r²SCAN+SOC single point with independent-particle optics (7 atoms, 147 k-points, 18,375-point k-mesh for the optics, 126 bands): 10 min on 16 vCPUs (Intel Xeon).", "r²SCAN single point with independent-particle optics (7 atoms, 147 k-points, 18,375-point k-mesh for the optics, 63 bands): 63 s on 16 vCPUs (Intel Xeon).", "r²SCAN single point with independent-particle optics (7 atoms, 100 k-points, 50-point k-mesh for the optics, 63 bands, k·p interpolation between the k-points): 18 s on 4 vCPUs (Intel Xeon).", "Together these used 3.2 vCPU-hours."]}}